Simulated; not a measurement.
{"formula": "La2Y2Pb2C", "space_group": "I4/mmm", "property": "band gap", "method": {"name": "HSE06, without phonons or spin–orbit coupling, but for the values that name the coupling", "program": "dft", "known_error": "In our tests HSE06 closed several narrow gaps, of up to 0.3 eV, and an optical one of 0.75 eV. A zero can also be false where the real crystal has a lower symmetry."}, "caution": "The crystal's structure or ground state is in some doubt; see the notes after the results.", "values": {"band_gap_eV": 0.0, "band_gap_with_spin_orbit_eV": 0.0}, "structure": {"cell": {"a": 4.898, "c": 16.897}, "sites": [["La", "4e", 0, 0, 0.1601], ["Y", "4c", 0, 0.5, 0], ["Pb", "4e", 0, 0, 0.3649], ["C", "2a", 0, 0, 0]], "relaxed_in": "r²SCAN", "starting_structure": "a calculated one from the Alexandria database"}, "ground_state": {"method": "r²SCAN", "program": "dft", "energy_above_hull_meV_per_atom": 0, "band_gap_eV": 0.0, "band_gap_with_spin_orbit_eV": 0.0, "magnetic_order": "none"}, "notes_on_the_results": {"notes": ["The valence and conduction bands overlap, by at least 0.16 eV.", "When HSE06 is made self-consistent with spin–orbit coupling, any gap is still under 0.05 eV.", "The remaining notes are on the crystal's structure and ground state.", "The ground state's bands, in r²SCAN, touch or overlap only slightly, and that functional can close a real gap."]}, "run_times": {"this_property": ["HSE06 single point with band energies (7 atoms, 72 k-points, bands at 8 k-points): 10 s on 16 vCPUs (AMD EPYC).", "HSE06+SOC single point with band energies (7 atoms, 72 k-points, bands at 2 k-points): 71 s on 16 vCPUs (AMD EPYC).", "Together these used 22 vCPU-minutes."]}}